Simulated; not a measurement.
{"formula": "La4Ru2Ag3", "space_group": "C2/c", "property": "Mössbauer parameters", "of": {"nucleus": "99Ru"}, "method": {"name": "r²SCAN", "program": "dft", "known_error": "In our tests its isomer shifts missed 11 measured ones by 0.06 mm/s on average, of a range of 1.9."}, "notes": ["The parameters are for atoms at rest. Velocities are for the γ ray of 89.4 keV. The coupling is eQVzz, for the excited level's tabulated quadrupole moment Q of +231 mb (Stone, IAEA, INDC(NDS)-0833, 2021).", "The isomer shift is against Ru metal, from the density at the nucleus by a straight line that is fitted to the measured shifts of 11 sites. Four of those are complex ions, which we calculated in salts of our own choice. We haven't compared this nucleus's calculated couplings with measured ones."], "caution": "The crystal's structure or ground state is in some doubt; see the notes after the results.", "values": {"sites": {"Ru": {"isomer_shift_mm_per_s": -0.1, "quadrupole_coupling_mm_per_s": -0.82, "Vzz_1e21_V_per_m2": -10.6, "asymmetry": 0.52, "Vzz_axis": "at 78° to its shortest bond (to La)"}}}, "structure": {"cell": {"a": 15.062, "b": 8.817, "c": 7.198, "beta": 97.29}, "sites": [["La", "8f", 0.1011, 0.1734, 0.1285], ["La", "8f", 0.1914, 0.4429, 0.5075], ["Ru", "8f", 0.252, 0.2133, 0.8165], ["Ag", "4e", 0, 0.5287, 0.25], ["Ag", "8f", 0.0779, 0.1805, 0.6631]], "relaxed_in": "r²SCAN", "starting_structure": "a calculated one from the Alexandria database"}, "ground_state": {"method": "r²SCAN", "program": "dft", "energy_above_hull_meV_per_atom": 85, "magnetic_order": "none"}, "notes_on_the_results": {"notes": ["By Löwdin's projections, Ru's d orbitals hold 7.54 electrons, and dxy + dx²−y² − (dxz + dyz)/2 − dz² is −0.02, with z along the axis of Vzz. These counts move charge from anions to cations, so they compare only between sites with like neighbours, and to about 0.03 electron. A positive imbalance makes Vzz more positive, but uneven p orbitals, which aren't counted, often outweigh it.", "The remaining notes are on the crystal's structure and ground state.", "Started from a learned potential's guess instead, DFT relaxes the crystal into another form, with space group C2/c and 25.18 Å³ per atom, which is 35 meV per atom lower, and which the energy above the hull doesn't count."]}, "run_times": {"this_property": ["r²SCAN single point with electric field gradients, 2 runs (18 atoms): 43 s (216 k-points) and 3.3 min (420 k-points) on 16 vCPUs (Intel Xeon).", "r²SCAN single point (18 atoms, 216 k-points): 69 s on 16 vCPUs (Intel Xeon).", "Together these used 82 vCPU-minutes."]}}